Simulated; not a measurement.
{"formula": "Ba3GeO", "space_group": "Pnma", "property": "quasiparticle band gap", "method": {"name": "G₀W₀ from r²SCAN, without phonons or spin–orbit coupling, but for the values that name the coupling", "program": "dft", "known_error": "In our tests on 25 oxides such as SnO₂, CaO and LaAlO₃, G₀W₀ from r²SCAN missed 12 measured band gaps by 0.4 eV on average, either way, and lay 0.3 above 13 edges of absorption."}, "notes": ["For the gap with spin–orbit coupling, each band edge is moved as the coupling moves it in r²SCAN.", "The DFT code gives the quasiparticle levels, and our own scripts extrapolate them in plane waves and k-points and interpolate them onto a denser mesh of k-points."], "structure": {"cell": {"a": 7.58, "b": 10.705, "c": 7.511}, "sites": [["Ba", "4c", 0.0148, 0.25, 0.073], ["Ba", "8d", 0.217, 0.0379, 0.7162], ["Ge", "4c", 0.4706, 0.25, 0.9902], ["O", "4a", 0, 0, 0]], "relaxed_in": "r²SCAN+rVV10", "starting_structure": "a calculated one from the Materials Project"}, "values": {"band_gap_eV": 0.71, "gap_type": "direct", "valence_top_at": "Γ", "conduction_bottom_at": "Γ", "least_direct_gap_eV": 0.71, "numerical_error_eV": 0.08, "quasiparticle_weight_at_valence_top": 0.72, "quasiparticle_weight_at_conduction_bottom": 0.73, "gap_between_the_same_states_in_r²SCAN_eV": 0.46, "gap_between_the_same_states_with_bare_exchange_eV": 4.4, "band_gap_with_spin_orbit_eV": 0.69, "least_direct_gap_with_spin_orbit_eV": 0.69}, "measured": ["Measured: band gap 0.58 eV (orthorhombic inverse perovskite, ceramic, 300 K, diffuse reflectance).", "Measured: optical gap 0.58 eV (at an unstated temperature, by diffuse reflectance, on a polycrystal)."], "ground_state": {"method": "r²SCAN+rVV10", "program": "dft", "energy_above_hull_meV_per_atom": 0, "band_gap_eV": 0.43, "magnetic_order": "none"}, "notes_on_the_results": {"notes": ["G₀W₀ starts from r²SCAN without rVV10, whose gap on this structure is 0.45 eV.", "On 16 k-points, with the screening and the empty bands cut off at 100 eV, G₀W₀'s gap is an unconverged 0.57 eV. Extrapolating the mesh, from 8 and 16 points, changes that by +0.07 eV. Extrapolating the basis, by runs with harder PAW files and cutoffs of up to 260 eV on a coarser mesh, and by a remainder that is fitted to higher cutoffs in small cells, changes it by +0.08 eV. The numerical error is about ±0.08 eV, mostly from the k-mesh.", "Spin–orbit coupling changes r²SCAN's gap by under 0.02 eV."]}, "run_times": {"this_property": ["G₀W₀@r²SCAN quasiparticle energies with their ground state, 3 runs (20 atoms): from 31 s (1 k-point, 1,484 bands, 100 eV screening cutoff) to 2.0 min (4 k-points, 1,484 bands, 100 eV screening cutoff) on 4 vCPUs (Intel Xeon), summing to 3.8 min.", "G₀W₀@r²SCAN quasiparticle energies with their ground state, 3 runs (20 atoms): from 54 s (1 k-point, 3,033 bands, 165 eV screening cutoff) to 2.3 min (16 k-points, 1,484 bands, 100 eV screening cutoff) on 16 vCPUs, summing to 4.5 min.", "G₀W₀@r²SCAN quasiparticle energies with their ground state (20 atoms, 1 k-point, 5,902 bands, 260 eV screening cutoff): 91 s on 60 vCPUs (AMD EPYC).", "r²SCAN+rVV10 single point with band energies, 3 runs (20 atoms, 36 k-points, bands at 1 k-point): 11 to 24 s each on 4 vCPUs, summing to 53 s.", "r²SCAN single point, 2 runs (20 atoms): 16 s (3×3×3 k-mesh) and 56 s (72 k-points) on 4 vCPUs (Intel Xeon Platinum 8259CL).", "r²SCAN single point with band energies, 4 runs (20 atoms, 36 k-points): from 16 s (bands at 4 k-points) to 59 s (bands at 72 k-points) on 4 vCPUs, summing to 1.9 min.", "r²SCAN+SOC single point with band energies (20 atoms, 24 k-points, with a search for the band edges over many further k-points): 46 s on 16 vCPUs (AMD EPYC).", "Together these used 3.4 vCPU-hours."]}}